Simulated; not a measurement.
{"formula": "La5Sc4Pt4", "space_group": "I4/m", "property": "magnetic ground state among collinear orders", "method": {"name": "r²SCAN", "program": "dft", "known_error": "On metals with no moment on V to Ni or in an f shell in our tests, it told rightly whether a magnet has a net moment or is an antiferromagnet in 4 of 7, gave moments to 7 of 18 that have no magnetic order, and made weak magnets' moments several times too large. Its competing phases and elements may have used any of our builds. Put on one zero, their energies agreed within 0.13 meV per atom in nine of ten, but about one magnetic run in fifty ended in another state."}, "notes": ["The moments are spins alone, and a site's is that within a sphere whose radius is about 0.4 of its atom's shortest bond.", "A label such as La2 counts that element's sites, in the structure's order.", "The values with spin–orbit coupling rest on a further run, with no atom moved and the spins started along c. All the others leave it out.", "r²SCAN can give a metal moments that are too large, or that the real one lacks, and can choose the wrong order."], "caution": "Some of these results are doubtful; see the notes after them.", "values": {"magnetic_order": "antiferromagnetic", "kind_of_order_is_decided_in_this_method": false, "net_moment_μB_per_formula_unit": 0.0, "site_moments_μB": {"La2": [0.19, -0.19, 0.14, -0.14], "Sc": [0.12, -0.12]}, "with_spin_orbit": {"sizes_of_spin_moments_μB": {"La": {"from": 0.01, "to": 0.19}}, "net_spin_moment_μB_per_formula_unit": 0.03}, "without_it_on_the_same_k_points": {"sizes_of_spin_moments_μB": {"La": {"from": 0.01, "to": 0.2}}, "net_spin_moment_μB_per_formula_unit": 0.08}, "list_of_orders": [{"order": "the ground state's order (spins opposed in all of the La2–La2 pairs at 4.39 Å)", "energy_meV_per_magnetic_atom": -5.5}, {"order": "parallel spins (0.1 μB on La)", "energy_meV_per_magnetic_atom": 0}, {"order": "no moments", "energy_meV_per_magnetic_atom": 22}]}, "structure": {"cell": {"a": 12.995, "c": 3.977}, "sites": [["La", "2a", 0, 0, 0], ["La", "8h", 0.3051, 0.3623, 0], ["Sc", "8h", 0.1116, 0.5851, 0], ["Pt", "8h", 0.0431, 0.2563, 0]], "relaxed_in": "r²SCAN", "starting_structure": "a calculated one from the Alexandria database"}, "ground_state": {"method": "r²SCAN", "program": "dft", "energy_above_hull_meV_per_atom": 105}, "notes_on_the_results": {"notes": ["A second start reached a lower form with another magnetic state, so the kind of order isn't decided.", "By their coarse meshes of k-points, the list's energies can be several meV off.", "Started from a learned potential's guess instead, DFT relaxes the crystal into another form, with space group I4/m and 25.62 Å³ per atom, which is 24 meV per atom lower, and which the energy above the hull doesn't count. That form is ferromagnetic, with moments of up to 0.14 μB within atomic spheres.", "Spins are opposed in all of the Sc–Sc pairs at 3.26 Å and in none of the La2–Sc pairs at 3.50 Å.", "This is the lowest state found from 14 collinear starts. The list's distances and energies, per magnetic atom, are from rougher runs with fewer k-points, on the structure relaxed from parallel spins. With the full k-points, and relaxed only where that promised a gain, this state lies 4.6 meV per magnetic atom below parallel spins. Relaxing this order promised next to no gain, so its structure is the one to which the parallel start relaxed. The atoms that count as magnetic here are 4/5 of the La and all of the Sc."]}}